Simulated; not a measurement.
{"formula": "Ba2NH", "space_group": "R-3m", "property": "self-trapping of a carrier as a small polaron", "of": {"carrier": "electron"}, "method": {"name": "r²SCAN supercell at one k-point, searched from several distortions in PBEsol, with the carrier's self-interaction avoided by taking its energy from an orbital of the distorted, neutral cell and its forces from a run with a twentieth of it", "program": "VASP 6.6.1, with our DFT code for the permittivities", "known_error": "In 34 cases in oxides and halides, of which only three were free holes, it agreed with measurement on whether a carrier traps itself."}, "notes": ["A starting distortion around a single atom was calculated for Ba, and for no other element.", "The remaining notes are on the crystal's structure and ground state.", "A real form can lie above another if it is made at high pressure or temperature. DFT can also misrank two forms, as r²SCAN puts rutile above anatase, and hcp Co above bcc.", "The gap in r²SCAN is typically 20 to 30% too narrow, by our tests."], "structure": {"cell": {"a": 4.008, "c": 20.714}, "sites": [["Ba", "6c", 0, 0, 0.2609], ["N", "3a", 0, 0, 0], ["H", "3b", 0, 0, 0.5]], "relaxed_in": "r²SCAN", "starting_structure": "a measured one from the Crystallography Open Database"}, "values": {"trapping_energy_eV": 0.0}, "ground_state": {"method": "r²SCAN", "program": "our DFT code", "energy_above_hull_meV_per_atom": 13, "magnetic_order": "none"}, "notes_on_the_results": {"notes": ["The supercell has 48 atoms, and its images lie 10.8 Å apart. In that cell, at one mean-value k-point, away from Γ, VASP relaxed two starting distortions with PBEsol, in which none bound the electron, and then the likeliest of them with r²SCAN. In r²SCAN, at that k-point, the undistorted cell's lowest empty orbital is 100% on Ba, counting only what lies within spheres about the atoms, which would miss much of it if it is s-like.", "No self-trapped electron was found. From the likeliest starting structure it spread too far to count as localised in both functionals, even when the forces that it exerts on the atoms were artificially increased. So the trapping energy is given as 0. A large polaron, wider than the cell, isn't ruled out.", "The remaining notes are on the crystal's structure and ground state.", "The crystal lies 13 meV per atom above another structure of this formula, one from OQMD in space group P-3m1."]}, "run_times": {"this_property": ["Our DFT code, r²SCAN single point, 2 runs (4 atoms): 6 s (108 k-points) and 7 s (400 k-points) on 4 vCPUs (AMD EPYC).", "Our DFT code, r²SCAN DFPT Γ-point phonons, permittivity and Born charges with their ground state (4 atoms, 196 k-points, further k-points of its own for the field's response): 27 s on 4 vCPUs (AMD EPYC).", "Our DFT code, r²SCAN DFPT Γ-point phonons with their ground state (4 atoms, 784 k-points): 12 s on 16 vCPUs (AMD EPYC)."]}}